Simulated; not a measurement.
{"formula": "GaAlN2", "space_group": "I-42d", "property": "point defect", "of": {"defect": "Si on Al's site"}, "method": {"name": "DD-RSH-CAM supercell at one k-point, with the atoms held where r²SCAN left them after a search in PBEsol, and corrected for its size", "program": "VASP 6.6.1, with our DFT code for the band gap and the permittivities, and pydefect 0.10.1 for the correction", "known_error": "Seventeen donors' levels were 0.19 eV from measured ones on average, but the six deeper than 0.1 eV were 0.4 off and the worst 1.7."}, "notes": ["Charges from +1 to −1 were calculated, in a supercell of 80 atoms whose images lie 9.9 Å apart. There, at one mean-value k-point, away from Γ, VASP relaxed seven defect structures with PBEsol, and then, with r²SCAN, the best at each charge that the defect held. A relaxation stops, often at its first step in the second functional, once it is predicted to gain under 4 meV more in the first or 8 meV in the second, and that gain is counted. One that runs out of steps may have up to 50 meV left. The size correction (after Kumagai and Oba) uses a static permittivity of 8.9.", "Only the nearest neighbours are listed, so longer bonds may be left out.", "A shallow level's depth isn't the hybrid's own, since the model takes its mass and permittivity from the study in r²SCAN.", "The remaining notes are on the crystal's structure and ground state.", "The gap in r²SCAN is typically 20 to 30% too narrow, by our tests."], "caution": "The crystal's structure or ground state is in some doubt; see the notes after the results.", "values": {"host_band_gap_eV": 4.87, "stable_charges": [1, 0], "transition_levels": [{"charges": "+1/0", "above_valence_band_eV": 4.82, "below_conduction_band_eV": 0.05, "kind": "shallow donor"}]}, "structure": {"cell": {"a": 4.432, "c": 8.871}, "sites": [["Ga", "4a", 0, 0, 0], ["Al", "4b", 0, 0, 0.5], ["N", "8d", 0.2626, 0.25, 0.125]], "relaxed_in": "r²SCAN", "starting_structure": "a calculated one from the Alexandria database"}, "ground_state": {"method": "r²SCAN", "program": "our DFT code", "energy_above_hull_meV_per_atom": 14, "magnetic_order": "none"}, "notes_on_the_results": {"notes": ["VASP then ran DD-RSH-CAM on three of the defect's structures and on the perfect cell, with the atoms held. Those are the states that were stable in r²SCAN or might become so, and the hybrid hasn't tested any other charge. The valence-band top is the perfect cell's highest level, moved by r²SCAN's step from its k-point to the true top, and the gap of 4.9 eV is DD-RSH-CAM's by our DFT code. DD-RSH-CAM's share of exact exchange falls from 100% at short range to 21% at long range, which is the inverse of the crystal's electronic permittivity, and is half way between at 0.3 Å.", "As the Fermi level rises through the gap, the defect's charge goes from +1 to 0. (+1/0) is shallow: no deeper state of its electron was found, and a hydrogen-like model with a calculated band mass of 0.26 free-electron masses binds it by roughly 0.046 eV. No negative state was found to be stable in the gap.", "Counting from the valence-band top, the study from r²SCAN's energies, in HSE06's gap of 4.2 eV, has (+1/0) shallow, about 0.046 eV from the conduction-band bottom by a hydrogen-like model.", "At a charge of +1, it has 4 N at 1.78 Å, where Al had 4 N at 1.89 Å.", "In DD-RSH-CAM some of the charge is in a band at a charge of 0, so that state is left out.", "At a charge of −1 the extra electrons spread widely from each of the search's usual starting structures that settled in PBEsol, whose conduction band lies too low. So two distorted starting structures were relaxed again at a k-point where that band lies 1.01 eV higher. The lowest structure that kept those electrons localised was relaxed in r²SCAN at the usual k-point, and kept them there too.", "These further numbers aren't settled. A state at a charge of 0 isn't counted, since some of the charge is in a band. If it is counted, then by DD-RSH-CAM's own states, at +1, 0 and −1, (+1/0) lies 0.22 eV inside the conduction band. The energy of so spread an electron depends on the cell. At its one k-point, the perfect crystal's lowest empty level lies 0.92 eV above the conduction-band bottom, and the electron gains up to 0.39 eV by exchange with itself.", "The remaining notes are on the crystal's structure and ground state.", "Another structure of this formula, one from the Materials Project in space group P3m1, lies 6 meV per atom below the crystal."]}, "run_times": {"this_property": ["Our DFT code, r²SCAN DFPT permittivity and Born charges with their ground state (8 atoms, 5×5×5 k-mesh, further k-points of its own for the field's response): 15 s on 4 vCPUs (AMD EPYC).", "Our DFT code, RPA@r²SCAN dielectric matrix at one q-point with its ground state (8 atoms, 9 k-points, 782 empty bands, 150 eV screening cutoff): 11 s on 4 vCPUs (AMD EPYC).", "Our DFT code, DD-RSH-CAM single point (8 atoms, 75 k-points): 11 s on 16 vCPUs (AMD EPYC).", "Our DFT code, DD-RSH-CAM's screened stand-in single point with band energies (8 atoms, 75 k-points, bands at 1 k-point): 15 s on 16 vCPUs (AMD EPYC).", "Our DFT code, r²SCAN single point (8 atoms, 5×5×5 k-mesh): 5 s on 4 vCPUs (AMD EPYC).", "Our DFT code, HSE06 single point with band energies (8 atoms, 75 k-points, bands at 1 k-point): 14 s on 16 vCPUs (AMD EPYC).", "Our DFT code, r²SCAN single point with band energies (8 atoms, 245 k-points, bands at 4 k-points): 5 s on 4 vCPUs (AMD EPYC).", "Our DFT code, r²SCAN DFPT Γ-point phonons, permittivity and Born charges with their ground state (8 atoms, 5×5×5 k-mesh, further k-points of its own for the field's response): 22 s on 4 vCPUs (AMD EPYC).", "pydefect, finite-size charge corrections, 9 runs: 2 to 3 s each on 4 vCPUs, summing to 21 s.", "Its runs, timed or not, include those on the perfect crystal, and the semilocal search for the defect's structures."]}}